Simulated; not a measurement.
{"formula": "La6GaGe2", "space_group": "Immm", "property": "orbital make-up of the electronic states", "method": {"name": "r²SCAN, with Löwdin's projections of the states", "program": "our DFT code", "known_error": "In our tests on 61 crystals, our DFT code and VASP agreed within 0.05 eV on a centre and 1 point on a share nine times in ten, but another choice of orbitals often changes a share by 10 to 60% of itself, and typically moves a centre by 0.1 eV, or by 0.3 for an early metal's d and 0.7 for a metal's p."}, "notes": ["Our DFT code projects the states on free atoms' orbitals, made orthogonal by Löwdin's method, and our own script averages over energy, so counts and shares are approximate.", "A shell's centre is the mean energy of the middle 80% of its filled states, over all its element's atoms, and its marks are the means around their 10% and 90% points. Its count includes its share of the bonds, so a formally empty shell has one too.", "Energies are from the Fermi level, and states are counted down to −12 eV, or −17 for La 5d, Ga 4s, Ga 4p, Ge 4s and Ge 4p. A shell may have gaps between its marks, so its centre is a mean and needn't be a level. Weight in a distant band can pull a mark far out, and the centre too.", "Densities of states are of both spins, and are converged to about 5%, except beside narrow peaks and in dips. Those at the Fermi level are averaged over about 0.1 eV, so beside a steep edge they take in its tail.", "The rest of the states lies in shells that aren't named, such as most elements' outer s, or in no orbital, as between the atoms. Most metals' empty p shells aren't projected on, so their neighbours' counts and shares take in part of that weight.", "The d shell of La is wide enough to take in part of the neighbours' states, so its weight in the filled states and at the Fermi level can be too high.", "The f shell of La is empty in the free atom, so its count is mixed in from other states, and its weight in the filled states and at the Fermi level depends much on the projection."], "caution": "The crystal's structure or ground state is in some doubt; see the notes after the results.", "structure": {"cell": {"a": 9.998, "b": 10.527, "c": 10.548}, "sites": [["La", "8l", 0, 0.1962, 0.256], ["La", "8m", 0.2891, 0, 0.33], ["La", "8n", 0.2651, 0.1743, 0], ["Ga", "2a", 0, 0, 0], ["Ga", "2c", 0.5, 0.5, 0], ["Ge", "4g", 0, 0.3587, 0], ["Ge", "4j", 0.5, 0, 0.1179]], "relaxed_in": "r²SCAN", "starting_structure": "a calculated one from the Alexandria database"}, "values": {"filled_shells": {"La 5d": {"electrons_per_atom": 2.1, "centre_eV": -1.34, "lower_mark_eV": -4.4, "upper_mark_eV": -0.2}, "La 4f": {"electrons_per_atom": 0.1, "centre_eV": -1.06, "lower_mark_eV": -3.2, "upper_mark_eV": -0.2}, "Ga 4s": {"electrons_per_atom": 1.2, "centre_eV": -5.76, "lower_mark_eV": -5.9, "upper_mark_eV": -4.7}, "Ga 4p": {"electrons_per_atom": 2.2, "centre_eV": -1.22, "lower_mark_eV": -2.3, "upper_mark_eV": -0.5}, "Ge 4s": {"electrons_per_atom": 1.3, "centre_eV": -8.09, "lower_mark_eV": -9.5, "upper_mark_eV": -6.3}, "Ge 4p": {"electrons_per_atom": 2.8, "centre_eV": -2.06, "lower_mark_eV": -3.5, "upper_mark_eV": -0.8}}, "states_at_the_fermi_level_per_eV_per_atom": 0.64, "mean_states_per_eV_per_atom_in_ranges_from_the_fermi_level": {"−1.5 to 0 eV": 0.93, "−0.3 to 0 eV": 0.8, "0 to 0.3 eV": 0.82, "0 to 1.5 eV": 1.31}, "shares_at_the_fermi_level_percent": {"La 5d": 77, "La 4f": 7, "Ge 4p": 4, "Ga 4p": 4, "the rest": 8}, "states_at_the_fermi_level_per_eV_per_atom_of_its_element": {"La 5d": 0.74, "La 4f": 0.068, "Ga 4s": 0.022, "Ga 4p": 0.22, "Ge 4s": 0.006, "Ge 4p": 0.12}}, "ground_state": {"method": "r²SCAN", "program": "our DFT code", "energy_above_hull_meV_per_atom": 65, "magnetic_order": "ferromagnetic", "kind_of_order_is_decided_in_this_method": false}, "notes_on_the_results": {"notes": ["Within 1.5 eV of the Fermi level the density of states, per eV and atom and averaged over about 0.1 eV, is highest (2.14) at the upper end of that range. Within 1.5 eV of the Fermi level it is lowest (0.64) at the Fermi level.", "The remaining notes are on the crystal's structure and ground state.", "The magnetic order is undecided, since the lowest states are too close to rank with confidence. DFT often gives a metal weak moments that the real one lacks, so this one's may not be real."]}, "run_times": {"this_property": ["Our DFT code, r²SCAN single point with density of states (18 atoms, 5×5×5 k-mesh, 9×9×9 k-mesh for the density of states, spin-polarised): 3.5 min on 16 vCPUs (AMD EPYC)."]}}